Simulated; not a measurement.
{"formula": "Ta2Si", "space_group": "I4/mcm", "property": "electric field gradients and quadrupole couplings", "method": {"name": "r²SCAN", "program": "dft", "known_error": "In our tests on 74 crystals, 83 quadrupole couplings of various elements lay typically 10% from the measured ones, and within 25% four times in five, though small ones can be far off."}, "notes": ["The gradients are for atoms at rest. Vzz is the tensor's principal value of largest size. A coupling is the size of eQVzz/h, for the isotope's tabulated quadrupole moment Q (Stone, IAEA, INDC(NDS)-0833, 2021).", "Spin–orbit coupling is left out, which can move the gradients at and beside Ta. In our tests it moved some heavy elements' by next to nothing, and Bi's in Bi₂Se₃ by over half."], "caution": "Some of these results are doubtful; see the notes after them.", "structure": {"cell": {"a": 6.169, "c": 5.048}, "sites": [["Ta", "8h", 0.1636, 0.6636, 0], ["Si", "4a", 0, 0, 0.25]], "relaxed_in": "r²SCAN", "starting_structure": "a calculated one from the Materials Project"}, "values": {"sites": {"Ta": {"Vzz_1e21_V_per_m2": 10.7, "asymmetry": 0.05, "Vzz_axis": "at right angles to c", "isotope": "181Ta", "quadrupole_coupling_size_MHz": 819, "highest_NQR_line_MHz": 175}, "Si": {"Vzz_1e21_V_per_m2": 4.05, "asymmetry": 0.0}}}, "ground_state": {"method": "r²SCAN", "program": "dft", "energy_above_hull_meV_per_atom": 0, "magnetic_order": "none"}, "notes_on_the_results": {"notes": ["By Löwdin's projections, Ta's d orbitals hold 4.15 electrons, and dxy + dx²−y² − (dxz + dyz)/2 − dz² is +0.03, with z along the axis of Vzz. These counts move charge from anions to cations, so they compare only between sites with like neighbours, and to about 0.03 electron. A positive imbalance makes Vzz more positive, but uneven p orbitals, which aren't counted, often outweigh it.", "At Si, a coarser mesh of k-points may change the gradient by up to a quarter, or by 0.04 × 10²¹ V/m² where it is small.", "The remaining notes are on the crystal's structure and ground state.", "Spin–orbit coupling takes the ground state's density of states at the Fermi level from 0.47 to 0.37 per eV per atom."]}, "run_times": {"this_property": ["r²SCAN single point with electric field gradients (6 atoms, 16×16×16 k-mesh): 8 s on 16 vCPUs (AMD EPYC).", "r²SCAN single point with electric field gradients (6 atoms, 13×13×13 k-mesh): 16 s on 4 vCPUs (Intel Xeon).", "r²SCAN single point (6 atoms, 10×10×10 k-mesh): 12 s on 4 vCPUs (Intel Xeon).", "Together these used 4.0 vCPU-minutes."]}}